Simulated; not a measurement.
{"formula": "RbHgUCl6", "space_group": "P-31c", "property": "magnetic ground state among collinear orders", "method": {"name": "r²SCAN+rVV10", "program": "dft", "known_error": "On compounds of Ce, Yb and the actinides in our tests, it told rightly whether a magnet has a net moment or is an antiferromagnet in 29 of 41, and gave moments to 30 of 43 that have no magnetic order. Its competing phases and elements may have used any of our builds. Put on one zero, their energies agreed within 0.13 meV per atom in nine of ten, but about one magnetic run in fifty ended in another state."}, "notes": ["The moments are spins alone, and a site's is that within a sphere whose radius is about 0.4 of its atom's shortest bond.", "The values with spin–orbit coupling rest on a further run, with no atom moved and the spins started along c. All the others leave it out. A small change in an actinide's spin doesn't show that the coupling matters little.", "A partly filled 5f shell has several states in r²SCAN, and a calculation can end in one that is up to 0.1 eV per atom above the lowest, with another gap and another ranking of the magnetic orders. In our tests against measurement, r²SCAN bound uranium's fluorides and chlorides too strongly, by 0.06 to 0.24 eV per atom, and most at its highest valences.", "The moments on uranium are the spins alone, without the orbital moment, which opposes the spin and is usually as large or larger. The real moments on uranium, and their order, may be quite different, or they may vanish.", "r²SCAN puts the filled 5f levels of uranium too high and the empty ones too low, so the real gap may be much wider than r²SCAN's, as it was by 1.5 to 2 eV in our tests of three dioxides.", "With spin–orbit coupling a gap in r²SCAN+rVV10 is usually too narrow, so it needn't be nearer the real one than the gap without."], "caution": "Some of these results are doubtful; see the notes after them.", "structure": {"cell": {"a": 8.196, "c": 10.823}, "sites": [["Rb", "2c", "1/3", "2/3", 0.25], ["Hg", "2b", 0, 0, 0], ["U", "2d", "2/3", "1/3", 0.25], ["Cl", "12i", 0.0783, 0.4122, 0.6173]], "relaxed_in": "r²SCAN+rVV10", "starting_structure": "a calculated one from the Alexandria database"}, "values": {"magnetic_order": "antiferromagnetic", "kind_of_order_is_decided_in_this_method": true, "net_moment_μB_per_formula_unit": 0.0, "site_moments_μB": {"U": [1.14, -1.14], "Cl": [0.04, -0.04]}, "with_spin_orbit": {"sizes_of_spin_moments_μB": {"U": 1.03}}, "without_it_on_the_same_k_points": {"sizes_of_spin_moments_μB": {"U": 1.14}}, "list_of_orders": [{"order": "the ground state's order (spins opposed in 1/3 of the U–U pairs at 7.19 Å)", "energy_meV_per_magnetic_atom": -1.4}, {"order": "spins opposed in half of the U–U pairs at 7.19 Å", "energy_meV_per_magnetic_atom": -1.0}, {"order": "spins opposed in 2/3 of the U–U pairs at 7.19 Å", "energy_meV_per_magnetic_atom": -0.6}, {"order": "spins opposed in all of the U–U pairs at 7.19 Å", "energy_meV_per_magnetic_atom": -0.6}, {"order": "parallel spins", "energy_meV_per_magnetic_atom": 0}]}, "ground_state": {"method": "r²SCAN+rVV10", "program": "dft", "energy_above_hull_meV_per_atom": 121}, "notes_on_the_results": {"notes": ["By their coarse meshes of k-points, the list's energies can be several meV off.", "The crystal's relaxation moved far from the starting structure.", "The crystal's strongest bonds, judged by their lengths, formed layers before its relaxation, and now form a three-dimensional network.", "Spins are opposed in 1/3 of the U–U pairs at 7.19 Å and in 2/3 at 8.20 Å. The spins form (100) layers 2.4 to 4.7 Å apart, two up and two down. With its spins parallel, the net moment is 1.00 μB per formula unit, which counts the spin outside the spheres too. The spins lie 7.2 Å or more apart and hardly couple, so they would be paramagnetic at all but the lowest temperatures.", "This is the lowest state found from 11 collinear starts. The list's distances and energies, per U, are from rougher runs with fewer k-points, on the structure relaxed from parallel spins. With the full k-points, and relaxed only where that promised a gain, this state lies 1.4 meV per U below parallel spins. Relaxing this order promised next to no gain, so its structure is the one to which the parallel start relaxed. The list leaves out the state without moments, which lies at +670.", "The ground state's band edges weren't searched for again with spin–orbit coupling, so its gap with that may be too wide."]}}